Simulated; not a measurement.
{"formula": "CsAgCaBr4", "space_group": "P2_1/m", "property": "effective masses", "method": {"name": "r²SCAN+rVV10 without spin–orbit coupling or phonons, as the bare bands' conductivity masses, averaged over each edge's carriers at 300 K", "program": "The DFT code and BoltzTraP2 26.3.1", "known_error": "In our tests against HSE06 with spin–orbit coupling, r²SCAN's mean masses were 8% off for the electrons of 12 semiconductors and 13% off for the holes of nine, which were mostly too light."}, "notes": ["A carrier's mass is the harmonic mean over directions.", "The distance to the next band is the least at one k-point, among the states within 0.1 eV of the edge.", "Values are capped at 50 mₑ. A heavier mass is only rough, and the interpolation's noise can make it far too light.", "Coordinates of k are in the reciprocal axes of the conventional cell.", "The remaining notes are on the crystal's structure and ground state.", "r²SCAN+rVV10 puts Cu's and Ag's filled d levels too high, so such a compound's gap is typically 1 to 2 eV too narrow, and can close."], "values": {"electron_mass_mₑ": 0.4, "electron_masses_by_direction_mₑ": {"at 14° from the normal to the ab plane": 0.37, "along b": 0.39, "at 14° from a": 0.43}, "electron_density_of_states_mass_mₑ": 0.39, "effective_density_of_conduction_states_at_300_K_per_cm3": 6.1e+18, "conduction_bottom_at": "Γ", "distance_to_the_next_conduction_band_eV": 1.18, "hole_mass_mₑ": 1.9, "hole_masses_by_direction_mₑ": {"along b": 0.65, "at 5° from a": 14, "at 5° from the normal to the ab plane": "over 50"}, "hole_density_of_states_mass_mₑ": 5.1, "effective_density_of_valence_states_at_300_K_per_cm3": 2.9e+20, "valence_top_at": "zone-boundary point k = (0.5, 0, −0.5)", "distance_to_the_next_valence_band_eV": 0.06}, "structure": {"cell": {"a": 7.032, "b": 7.395, "c": 9.031, "beta": 96.28}, "sites": [["Cs", "2e", 0.2069, 0.25, 0.0465], ["Ag", "2e", 0.3568, 0.25, 0.6692], ["Ca", "2e", 0.8226, 0.25, 0.5511], ["Br", "2e", 0.4494, 0.25, 0.3963], ["Br", "2e", 0.6752, 0.25, 0.8534], ["Br", "4f", 0.089, 0.51, 0.7002]], "relaxed_in": "r²SCAN+rVV10", "starting_structure": "a calculated one from the Alexandria database"}, "ground_state": {"method": "r²SCAN+rVV10", "program": "dft", "energy_above_hull_meV_per_atom": 60, "magnetic_order": "none"}, "notes_on_the_results": {"notes": ["Holes, whose edge lies at the zone-boundary point k = (0.5, 0, −0.5): 0.65 mₑ along b, 13.5 at 5° from a and 55 at 5° from the normal to the ab plane, with a harmonic mean of 1.85. Their density-of-states mass, with all bands and valleys, is 5.07 mₑ. At the edge's own wavevector, the next band lies 0.10 eV lower. Among the states within 0.1 eV of the edge, that vertical distance falls to about 0.06 eV."]}, "run_times": {"this_property": ["r²SCAN+rVV10 single point with band energies, 6 runs (14 atoms, 24 k-points): from 7 s (bands at 40 k-points) to 35 s (bands at 320 k-points) on 16 vCPUs, summing to 1.7 min.", "r²SCAN+rVV10 single point with band energies (14 atoms, 24 k-points, bands at 1 k-point): 11 s on 4 vCPUs (Intel Xeon).", "BoltzTraP2, band interpolation and Boltzmann transport (14 atoms, 6 bands, 547 irreducible k-points): 13 s on 4 vCPUs (Intel Xeon).", "Together these used 29 vCPU-minutes."]}}